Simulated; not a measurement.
{"subject": "Diffusion of Ni in place of Si, with one Si vacancy, along the (211) twin boundary of MoSi2 (C11b)", "series": ["Vacancies, alone or with a guest, diffusing along the (211) twin boundary of MoSi2 (C11b), in which the moving element changes", "Diffusion of Ni in place of Si, with one Si vacancy, along grain boundaries of MoSi2 (C11b), in which the boundary changes"], "method": "Plane-wave PAW r²SCAN, at a cutoff of 480 eV, with no spin–orbit coupling, zero-point energy, tunnelling or entropy. The periodic cell has 162 sites and one defect, 8.4 Å from its images. Its size is fixed, as are the atoms at its second boundary, 12.9 Å away. The perfect crystal's cell has 81 sites, and meshes that are about as dense. The perfect crystal's lowest form was also relaxed in r²SCAN in a cell of 432 sites. That changes its lowest energy by -0.61 eV in r²SCAN, -0.47 eV in PBEsol and -0.48 eV in RPBE, and the segregation energies count from there. The perfect crystal's barriers are still the smaller cell's. A learned potential proposed the defect's forms and the hops between them, some of several atoms at once, within about 4.5 Å of the boundary. An optimiser of ours then relaxed on r²SCAN's forces the forms that might be lowest, and the forms and saddles of the lowest routes, aiming at 0.03 eV/Å, on 4 k-points and with a Gaussian smearing of 0.25 eV. It passed by those of the host's hops that the potential, corrected by the case's DFT results, put about 0.3 eV or more under their route's top. Hops in which atoms pass from site to site in a ring round the cell, or that take an antisite about half its width from the rest of the defect, were left out. Each relaxed hop was traced from end to end, in steps that move no atom by more than about 1 Å, so a short one may have no points but its ends and its top. No frequencies were calculated. Each energy is a single point on 27 k-points, with a search for lower electronic states, extrapolated from a smearing of 0.15 eV. There the program solves a few k-points and interpolates to the rest, and the search's trials take a coarser mesh. The other methods are such single points on r²SCAN's deciding structures, on 27 k-points, scaled to their own volume of MoSi2: PBEsol (360 eV, lengths × 0.9978) and RPBE (360 eV, lengths × 1.0101). Lengths, charges and moments are r²SCAN's. A route is a chain of hops that carries Ni on without end, at least partly along the named direction, and its migration barrier is its highest point over that defect's lowest form. A guest and its vacancy or extra atom travel together, within about half the cell's width, so routes on which they part are left out. Of the host's atoms only Si was sent from site to site, so forms and routes with antisites weren't sought, though any that turned up count. They could raise or lower the barrier. Each migration barrier counts from the lowest state in its own cell, so where the boundary binds the mover it can have a higher one than the crystal and still carry more.", "known_errors": "In random cases without a gap, a second search, twice as hard and on another potential, changed the easiest direction's value by 0.03 eV on average (2% of the mean value), and by over 0.1 eV in 4 of 32, and the other direction's by 0.02 eV on average (1% of the mean value), and by over 0.1 eV in 3 of 32. In tests, mostly of metals' grain boundaries, a new search in a cell of about twice the area changed the easiest direction's value by 0.15 eV on average (8% of the mean value), and by over 0.1 eV in 7 of 12, and the other direction's by 0.13 eV on average (6% of the mean value), and by over 0.1 eV in 3 of 11. One ordered boundary or interface at 0 K isn't a real one, which is more disordered and has many routes. In MoSi2 and WSi2 a defect's energy can converge slowly with the cell's size. So a weak binding's sign may differ at a lower coverage. ", "lab_check": "Too few measurements could be compared to pass or fail our migration barriers in conducting compounds. The mean error of r²SCAN was 1.56 eV for 3 loosely measured activation energies of guests in films of TiN (205% of their size, with all of ours too high). Such measurements disagree widely, and a film may have open gaps between its grains.", "clean_boundary": {"method": "r²SCAN", "crystal": "C11b", "disorientation_deg": 42.11, "energy_J_m2": 1.551, "excess_volume_A": 0.22, "work_of_separation_J_m2": 3.24, "roomiest_hole_radius_A": 2.23, "roomiest_hole_radius_in_the_bulk_A": 1.73, "repeat_in_coincidence_cells": 1, "found_by": "A search of 886 trials on interatomic potentials, ranked by the learned PET-MAD, varied the grains' slide, the boundary's number of atoms and its repeat, at the crystal's composition. r²SCAN relaxed the lowest candidates, and this is the lowest of those that ended soundly, or the simplest that ties with it."}, "in_the_perfect_crystal": [{"defect": "Ni in place of Si, with one Si vacancy", "searched": {"PET-MAD": {"starts": 42, "forms": 10, "paths": 9}, "r²SCAN": {"forms": 9, "paths": 2}}, "forms": [{"form": "A", "Ni": {"neighbours_A": {"Si": [2.44, 2.44, 2.59, 2.65, 3.04, 3.04], "Mo": [2.58, 2.61, 2.71, 2.71, 2.81]}, "next_atom_beyond_those_A": 3.28, "Voronoi_volume_A3": 14.7, "from_the_nearest_Si_site_A": 0.2, "Bader_charge_e": -0.15, "moment_muB": 0.67}, "emptiest_Si_site_before_it_was_emptied": {"neighbours_A": {"Si": [2.58, 2.63, 2.63, 2.63, 2.63, 3.2, 3.2, 3.2, 3.2], "Mo": [2.6, 2.6, 2.6, 2.6, 2.62]}, "next_atom_beyond_those_A": 4.11, "Voronoi_volume_A3": 13.4}, "nearest_atom_to_that_site_now_A": 2.43, "Ni_to_that_A": 2.43, "over_the_lowest_form_eV": {"r²SCAN": 0.0}}, {"form": "B", "Ni": {"neighbours_A": {"Si": [2.43, 2.43, 2.53, 2.58, 2.58], "Mo": [2.62, 2.62, 2.65, 2.75, 2.75]}, "next_atom_beyond_those_A": 3.18, "Voronoi_volume_A3": 13.2, "from_the_nearest_Si_site_A": 0.16, "Bader_charge_e": -0.25, "moment_muB": 0.68}, "emptiest_Si_site_before_it_was_emptied": {"neighbours_A": {"Si": [2.58, 2.63, 2.63, 2.63, 2.63, 3.2, 3.2, 3.2, 3.2], "Mo": [2.6, 2.6, 2.6, 2.6, 2.62]}, "next_atom_beyond_those_A": 4.11, "Voronoi_volume_A3": 13.4}, "nearest_atom_to_that_site_now_A": 2.47, "Ni_to_that_A": 3.05, "over_the_lowest_form_eV": {"r²SCAN": 0.25}}], "main_hops": [{"hop": 1, "between_forms": ["A", "A"], "atoms_that_move_A": [["Ni", 2.24]], "Ni_at_the_top": {"neighbours_A": {"Si": [2.44, 2.45, 2.71, 2.73, 2.96, 2.96], "Mo": [2.48, 2.48, 2.86, 2.88]}, "next_atom_beyond_those_A": 3.38, "Voronoi_volume_A3": 15.8, "Bader_charge_e": -0.08, "moment_muB": 0.61}, "top_over_its_two_ends_eV": {"r²SCAN": [0.15, 0.15]}, "top_over_the_lowest_form_eV": {"r²SCAN": 0.15}}, {"hop": 2, "between_forms": ["B", "A"], "atoms_that_move_A": [["Si", 2.53]], "Si_at_the_top": {"neighbours_A": {"Ni": [2.34], "Mo": [2.38, 2.4], "Si": [2.39]}, "next_atom_beyond_those_A": 2.8, "Voronoi_volume_A3": 16.3, "Bader_charge_e": 0.06, "moment_muB": 0.01}, "top_over_its_two_ends_eV": {"r²SCAN": [0.26, 0.51]}, "top_over_the_lowest_form_eV": {"r²SCAN": 0.51}}], "lowest_route_in_any_direction": {"hops_in_a_repeat": 10, "repeat_A": 4.53, "highest_hop": 2}}], "at_the_boundary": [{"defect": "Ni in place of Si, with one Si vacancy", "searched": {"PET-MAD": {"starts": 169, "forms": 162, "paths": 411}, "r²SCAN": {"forms": 33, "paths": 19, "further_tops_looked_at": 22}}, "forms": [{"form": "A", "Ni": {"height_A": 0.0, "neighbours_A": {"Si": [2.19, 2.2, 2.21, 2.21], "Mo": [2.6, 2.7, 2.72, 2.73, 2.79]}, "next_atom_beyond_those_A": 3.42, "Voronoi_volume_A3": 12.5, "from_the_nearest_Si_site_A": 1.75, "Bader_charge_e": -1.01, "moment_muB": 0.0}, "emptiest_Si_site_before_it_was_emptied": {"height_A": 1.23, "neighbours_A": {"Si": [2.45, 2.5, 2.61, 2.68, 2.73], "Mo": [2.47, 2.61, 2.61, 2.67]}, "next_atom_beyond_those_A": 3.04, "Voronoi_volume_A3": 13.9}, "nearest_atom_to_that_site_now_A": 2.27, "Ni_to_that_A": 5.0, "over_the_lowest_form_eV": {"r²SCAN": 0.0}}, {"form": "B", "Ni": {"height_A": 0.01, "neighbours_A": {"Si": [2.19, 2.19, 2.2, 2.22], "Mo": [2.53, 2.69, 2.7, 2.77, 2.79]}, "next_atom_beyond_those_A": 3.45, "Voronoi_volume_A3": 12.3, "from_the_nearest_Si_site_A": 1.77, "Bader_charge_e": -1.02, "moment_muB": 0.0}, "emptiest_Si_site_before_it_was_emptied": {"height_A": 1.23, "neighbours_A": {"Si": [2.45, 2.5, 2.61, 2.68, 2.73], "Mo": [2.47, 2.61, 2.61, 2.67]}, "next_atom_beyond_those_A": 3.04, "Voronoi_volume_A3": 13.9}, "nearest_atom_to_that_site_now_A": 2.25, "Ni_to_that_A": 4.94, "over_the_lowest_form_eV": {"r²SCAN": 0.16}}, {"form": "C", "Ni": {"height_A": 0.0, "neighbours_A": {"Si": [2.19, 2.19, 2.2, 2.2], "Mo": [2.6, 2.71, 2.71, 2.75, 2.75]}, "next_atom_beyond_those_A": 3.51, "Voronoi_volume_A3": 12.4, "from_the_nearest_Si_site_A": 1.74, "Bader_charge_e": -1.09, "moment_muB": -0.0}, "emptiest_Si_site_before_it_was_emptied": {"height_A": 0.0, "neighbours_A": {"Si": [2.41, 2.41, 2.55, 2.77, 2.77], "Mo": [2.45, 2.49, 2.49, 2.5]}, "next_atom_beyond_those_A": 3.4, "Voronoi_volume_A3": 13.2}, "nearest_atom_to_that_site_now_A": 2.25, "Ni_to_that_A": 3.53, "over_the_lowest_form_eV": {"r²SCAN": 0.2}}, {"form": "D", "Ni": {"height_A": 0.03, "neighbours_A": {"Si": [2.44, 2.51, 2.54, 2.54, 3.17, 3.17], "Mo": [2.61, 2.63, 2.67, 2.97, 3.14, 3.17]}, "next_atom_beyond_those_A": 3.59, "Voronoi_volume_A3": 15.1, "from_the_nearest_Si_site_A": 0.16, "Bader_charge_e": -0.15, "moment_muB": 0.59}, "emptiest_Si_site_before_it_was_emptied": {"height_A": 1.23, "neighbours_A": {"Si": [2.45, 2.5, 2.61, 2.68, 2.73], "Mo": [2.47, 2.61, 2.61, 2.67]}, "next_atom_beyond_those_A": 3.04, "Voronoi_volume_A3": 13.9}, "nearest_atom_to_that_site_now_A": 2.19, "Ni_to_that_A": 2.83, "over_the_lowest_form_eV": {"r²SCAN": 0.7}}, {"form": "E", "Ni": {"height_A": 0.95, "neighbours_A": {"Si": [2.18, 2.36, 2.5, 2.54, 2.65], "Mo": [2.55, 2.71, 2.73]}, "next_atom_beyond_those_A": 2.89, "Voronoi_volume_A3": 13.4, "from_the_nearest_Si_site_A": 0.36, "Bader_charge_e": -0.43, "moment_muB": 0.0}, "emptiest_Si_site_before_it_was_emptied": {"height_A": 1.23, "neighbours_A": {"Si": [2.45, 2.5, 2.61, 2.68, 2.73], "Mo": [2.47, 2.61, 2.61, 2.67]}, "next_atom_beyond_those_A": 3.04, "Voronoi_volume_A3": 13.9}, "nearest_atom_to_that_site_now_A": 2.25, "Ni_to_that_A": 4.75, "over_the_lowest_form_eV": {"r²SCAN": 0.86}}, {"form": "F", "Ni": {"height_A": 0.03, "neighbours_A": {"Si": [2.36, 2.37, 2.59, 2.61], "Mo": [2.6, 2.68, 2.8, 2.88]}, "next_atom_beyond_those_A": 3.15, "Voronoi_volume_A3": 15.0, "from_the_nearest_Si_site_A": 0.05, "Bader_charge_e": -0.26, "moment_muB": 0.5}, "emptiest_Si_site_before_it_was_emptied": {"height_A": 1.23, "neighbours_A": {"Si": [2.45, 2.5, 2.61, 2.68, 2.73], "Mo": [2.47, 2.61, 2.61, 2.67]}, "next_atom_beyond_those_A": 3.04, "Voronoi_volume_A3": 13.9}, "nearest_atom_to_that_site_now_A": 2.06, "Ni_to_that_A": 2.67, "over_the_lowest_form_eV": {"r²SCAN": 0.95}}, {"form": "G", "Ni": {"height_A": 2.2, "neighbours_A": {"Si": [2.45, 2.53, 2.55, 2.62, 2.72, 2.74], "Mo": [2.63, 2.65, 2.66, 2.74, 2.92]}, "next_atom_beyond_those_A": 3.33, "Voronoi_volume_A3": 13.9, "from_the_nearest_Si_site_A": 0.29, "Bader_charge_e": -0.2, "moment_muB": 0.55}, "emptiest_Si_site_before_it_was_emptied": {"height_A": 1.23, "neighbours_A": {"Si": [2.45, 2.5, 2.61, 2.68, 2.73], "Mo": [2.47, 2.61, 2.61, 2.67]}, "next_atom_beyond_those_A": 3.04, "Voronoi_volume_A3": 13.9}, "nearest_atom_to_that_site_now_A": 2.31, "Ni_to_that_A": 2.84, "over_the_lowest_form_eV": {"r²SCAN": 1.59}}, {"form": "H", "Ni": {"height_A": 1.53, "neighbours_A": {"Si": [2.27, 2.44, 2.56, 2.56], "Mo": [2.52, 2.53]}, "next_atom_beyond_those_A": 3.06, "Voronoi_volume_A3": 15.4, "from_the_nearest_Si_site_A": 1.19, "Bader_charge_e": -0.26, "moment_muB": 0.0}, "emptiest_Si_site_before_it_was_emptied": {"height_A": 0.0, "neighbours_A": {"Si": [2.41, 2.41, 2.55, 2.77, 2.77], "Mo": [2.45, 2.49, 2.49, 2.5]}, "next_atom_beyond_those_A": 3.4, "Voronoi_volume_A3": 13.2}, "nearest_atom_to_that_site_now_A": 2.08, "Ni_to_that_A": 2.08, "over_the_lowest_form_eV": {"r²SCAN": 1.71}}, {"form": "I", "Ni": {"height_A": 2.28, "neighbours_A": {"Si": [2.39, 2.4, 2.42, 2.55, 2.58], "Mo": [2.66, 2.67, 2.72, 2.74, 2.79]}, "next_atom_beyond_those_A": 3.04, "Voronoi_volume_A3": 13.0, "from_the_nearest_Si_site_A": 0.2, "Bader_charge_e": -0.35, "moment_muB": -0.0}, "emptiest_Si_site_before_it_was_emptied": {"height_A": 0.0, "neighbours_A": {"Si": [2.41, 2.41, 2.55, 2.77, 2.77], "Mo": [2.45, 2.49, 2.49, 2.5]}, "next_atom_beyond_those_A": 3.4, "Voronoi_volume_A3": 13.2}, "nearest_atom_to_that_site_now_A": 2.17, "Ni_to_that_A": 2.57, "over_the_lowest_form_eV": {"r²SCAN": 2.17}}], "main_hops": [{"hop": 1, "between_forms": ["F", "E"], "atoms_that_move_A": [["Ni", 2.78], ["Si", 2.6]], "Ni_at_the_top": {"height_A": 0.56, "neighbours_A": {"Si": [2.14, 2.23], "Mo": [2.46, 2.49, 2.58]}, "next_atom_beyond_those_A": 2.85, "Voronoi_volume_A3": 15.5, "Bader_charge_e": -0.66, "moment_muB": 0.0}, "top_over_its_two_ends_eV": {"r²SCAN": [1.1, 1.19]}, "top_over_the_lowest_form_eV": {"r²SCAN": 2.05}}, {"hop": 2, "between_forms": ["one that isn't listed", "one that isn't listed"], "atoms_that_move_A": [["Si", 2.14]], "Si_at_the_top": {"height_A": 1.96, "neighbours_A": {"Mo": [2.44, 2.44, 2.47, 2.51], "Si": [2.7], "Ni": [2.76]}, "next_atom_beyond_those_A": 3.04, "Voronoi_volume_A3": 16.7, "Bader_charge_e": -0.07, "moment_muB": -0.0}, "top_over_the_lowest_form_eV": {"r²SCAN": 2.16}}, {"hop": 3, "between_forms": ["H", "I"], "atoms_that_move_A": [["Ni", 1.05], ["Si", 1.04]], "Ni_at_the_top": {"height_A": 2.28, "neighbours_A": {"Si": [2.39, 2.4, 2.42, 2.55, 2.58], "Mo": [2.66, 2.67, 2.72, 2.74, 2.79]}, "next_atom_beyond_those_A": 3.04, "Voronoi_volume_A3": 13.0, "Bader_charge_e": -0.35, "moment_muB": -0.0}, "top": "Its higher end, as no barrier was found between the two.", "top_over_its_two_ends_eV": {"r²SCAN": [0.46, 0.0]}, "top_over_the_lowest_form_eV": {"r²SCAN": 2.17}}, {"hop": 4, "between_forms": ["one that isn't listed", "one that isn't listed"], "atoms_that_move_A": [["Si", 2.41]], "Si_at_the_top": {"height_A": 0.37, "neighbours_A": {"Mo": [2.32, 2.39, 2.85], "Si": [2.44, 2.64, 2.94]}, "next_atom_beyond_those_A": 2.98, "Voronoi_volume_A3": 16.9, "Bader_charge_e": 0.14, "moment_muB": -0.0}, "top_over_the_lowest_form_eV": {"r²SCAN": 2.23}}, {"hop": 5, "between_forms": ["G", "I"], "atoms_that_move_A": [["Si", 2.51], ["Si", 2.15]], "Si_at_the_top": {"height_A": 1.2, "neighbours_A": {"Si": [2.42, 2.45, 2.62, 2.79, 2.81], "Mo": [2.51, 2.58, 2.59, 2.71]}, "next_atom_beyond_those_A": 3.09, "Voronoi_volume_A3": 14.1, "Bader_charge_e": -0.14, "moment_muB": 0.0}, "top_over_its_two_ends_eV": {"r²SCAN": [0.66, 0.08]}, "top_over_the_lowest_form_eV": {"r²SCAN": 2.25}}, {"hop": 6, "between_forms": ["D", "F"], "atoms_that_move_A": [["Si", 4.38]], "Si_at_the_top": {"height_A": 0.92, "neighbours_A": {"Ni": [2.11], "Mo": [2.43, 2.49, 2.74], "Si": [2.45, 2.68, 2.74]}, "next_atom_beyond_those_A": 2.91, "Voronoi_volume_A3": 14.8, "Bader_charge_e": 0.25, "moment_muB": -0.0}, "top_over_its_two_ends_eV": {"r²SCAN": [1.8, 1.54]}, "top_over_the_lowest_form_eV": {"r²SCAN": 2.49}}], "lowest_route_along_[1-20]": {"hops_in_a_repeat": 22, "repeat_A": {"[1-20]": 7.16, "[21-5]": 0.0}, "highest_hop": 5, "migration_barrier_eV": {"r²SCAN": 2.25, "PBEsol": 2.01, "RPBE": 1.91}}, "lowest_route_along_[21-5]": {"hops_in_a_repeat": 6, "repeat_A": {"[1-20]": 2.15, "[21-5]": 3.97}, "highest_hop": 6, "migration_barrier_eV": {"r²SCAN": 2.49, "PBEsol": 2.54, "RPBE": 2.38}}}], "result": {"along [1-20]": {"migration_barrier_eV": {"r²SCAN": 2.25, "PBEsol": 2.01, "RPBE": 1.91}}, "along [21-5]": {"migration_barrier_eV": {"r²SCAN": 2.49, "PBEsol": 2.54, "RPBE": 2.38}}, "segregation_energy_eV_negative_if_bound": {"r²SCAN": -2.71, "PBEsol": -2.66, "RPBE": -2.36}, "easiest_direction_less_the_perfect_crystal_eV": {"r²SCAN": 1.74, "PBEsol": 1.57, "RPBE": 1.49}, "log10_rates": {"about": "The common logarithm of (kT/h) exp(−E/kT), per second, with that migration barrier as E. The prefactor is assumed, and entropies and correlation are left out, so it may be off by a few powers of ten. It's for a defect that is already there.", "at_100_C": {"easiest direction": {"r²SCAN": -17.5, "PBEsol": -14.3, "RPBE": -12.9, "spread": 4.6}}, "at_400_C": {"easiest direction": {"r²SCAN": -3.7, "PBEsol": -1.9, "RPBE": -1.2, "spread": 2.5}}}}, "structures": {"of": "Ni in place of Si, with one Si vacancy, at the boundary, relaxed in r²SCAN", "cell_A": [[9.3072, 3.9741, 0.0], [-2.8638, 7.9482, 0.0], [0.0, 0.0, 25.7905]], "boundary_at_z_A": 12.9, "symbols": "Mo Mo Mo Mo Mo Mo Mo Mo Mo Si Si Si Si Si Si Si Si Si Si Si Si Si Si Si Si Si Si Mo Mo Mo Mo Mo Mo Mo Mo Mo Mo Mo Mo Mo Mo Mo Mo Mo Mo Mo Mo Mo Mo Mo Mo Mo Mo Mo Mo Mo Mo Mo Mo Mo Mo Mo Mo Mo Mo Mo Mo Mo Mo Mo Mo Mo Si Si Si Si Si Si Si Si Si Si Si Si Si Si Si Si Si Si Si Si Si Si Si Si Si Si Si Si Si Si Si Si Si Si Si Si Si Si Si Si Si Si Si Si Si Si Si Si Si Si Si Si Si Si Si Si Si Si Si Si Si Si Si Si Si Si Si Si Si Si Si Si Si Si Si Si Si Si Si Si Si Si Si Si Si Si Si Si Ni", "lowest_form_A": [[2.23, -1.09, 0.0], [6.46, -0.9, 1.56], [6.46, -0.9, 24.23], [4.38, 2.89, 0.0], [8.61, 3.08, 1.56], [8.61, 3.08, 24.23], [6.52, 6.86, 0.0], [10.75, 7.05, 1.56], [10.75, 7.05, 24.23], [2.42, 1.41, 0.0], [4.62, 0.12, 0.0], [4.27, -2.28, 1.23], [1.44, 0.48, 1.99], [1.44, 0.48, 23.8], [4.27, -2.28, 24.56], [4.56, 5.38, 0.0], [6.77, 4.1, 0.0], [6.42, 1.69, 1.23], [3.59, 4.45, 1.99], [3.59, 4.45, 23.8], [6.42, 1.69, 24.56], [6.71, 9.36, 0.0], [8.92, 8.07, 0.0], [8.56, 5.66, 1.23], [5.74, 8.43, 1.99], [5.74, 8.43, 23.8], [8.56, 5.66, 24.56], [3.58, -0.65, 2.95], [0.73, -0.39, 4.34], [5.04, -0.13, 5.77], [2.17, 0.13, 7.16], [6.47, 0.39, 8.6], [3.61, 0.66, 9.96], [0.75, 0.88, 11.39], [4.93, 1.19, 12.9], [0.69, 0.89, 14.38], [3.56, 0.64, 15.82], [6.42, 0.37, 17.22], [2.13, 0.12, 18.62], [5.0, -0.14, 20.03], [0.71, -0.4, 21.45], [3.57, -0.66, 22.84], [5.73, 3.32, 2.95], [2.88, 3.58, 4.34], [7.18, 3.85, 5.77], [4.32, 4.11, 7.16], [8.63, 4.37, 8.59], [5.79, 4.62, 9.96], [2.89, 4.86, 11.4], [7.15, 5.03, 12.91], [2.84, 4.85, 14.38], [5.75, 4.6, 15.85], [8.57, 4.35, 17.23], [4.29, 4.09, 18.63], [7.15, 3.84, 20.03], [2.86, 3.58, 21.45], [5.72, 3.32, 22.84], [7.88, 7.3, 2.95], [5.03, 7.56, 4.34], [9.33, 7.82, 5.76], [6.46, 8.08, 7.15], [10.77, 8.34, 8.58], [7.92, 8.61, 9.94], [5.05, 8.83, 11.4], [9.28, 9.03, 12.86], [4.92, 8.79, 14.46], [7.87, 8.56, 15.84], [10.74, 8.33, 17.2], [6.43, 8.07, 18.64], [9.3, 7.81, 20.03], [5.01, 7.55, 21.46], [7.86, 7.29, 22.84], [3.62, 1.92, 2.46], [5.71, 0.74, 3.44], [5.75, -1.79, 3.86], [2.87, 1.02, 4.85], [2.89, -1.52, 5.28], [5.03, -2.7, 6.24], [2.17, 2.71, 6.72], [4.31, 1.53, 7.67], [4.32, -1.02, 8.11], [1.45, 1.79, 9.08], [1.49, -0.76, 9.55], [3.58, -1.91, 10.6], [5.62, -0.5, 10.9], [2.92, 2.29, 11.68], [2.7, -0.24, 12.92], [2.88, 2.29, 14.11], [5.59, -0.51, 14.89], [3.48, -1.91, 15.13], [1.42, -0.78, 16.22], [1.39, 1.76, 16.69], [4.27, -1.04, 17.67], [4.27, 1.52, 18.12], [2.13, 2.7, 19.07], [5.0, -2.71, 19.54], [2.86, -1.53, 20.51], [2.85, 1.01, 20.93], [5.73, -1.79, 21.93], [5.7, 0.74, 22.35], [3.61, 1.92, 23.33], [5.77, 5.9, 2.46], [7.86, 4.72, 3.44], [7.9, 2.18, 3.86], [5.02, 4.99, 4.85], [5.04, 2.45, 5.28], [7.18, 1.27, 6.24], [4.32, 6.68, 6.72], [6.47, 5.5, 7.67], [6.48, 2.95, 8.1], [3.61, 5.77, 9.1], [3.64, 3.25, 9.53], [5.73, 2.05, 10.49], [7.95, 3.48, 10.93], [6.96, 2.58, 12.92], [4.78, 3.81, 12.9], [5.2, 6.21, 14.11], [7.91, 3.46, 14.92], [5.67, 2.05, 15.34], [3.59, 3.24, 16.27], [3.56, 5.75, 16.69], [6.45, 2.93, 17.7], [6.44, 5.49, 18.14], [4.28, 6.67, 19.08], [7.15, 1.26, 19.56], [5.01, 2.44, 20.52], [5.0, 4.99, 20.94], [7.88, 2.18, 21.93], [7.85, 4.71, 22.36], [5.76, 5.89, 23.33], [7.92, 9.87, 2.46], [10.01, 8.69, 3.44], [10.04, 6.16, 3.86], [7.17, 8.97, 4.85], [7.19, 6.43, 5.27], [9.33, 5.24, 6.24], [6.47, 10.66, 6.71], [8.61, 9.48, 7.68], [8.63, 6.94, 8.11], [5.76, 9.74, 9.09], [5.79, 7.22, 9.51], [7.92, 6.03, 10.48], [10.09, 7.5, 10.94], [7.26, 10.2, 11.85], [9.0, 6.6, 12.86], [5.27, 6.26, 11.71], [6.96, 8.01, 13.13], [10.04, 7.48, 14.85], [7.87, 6.03, 15.31], [5.74, 7.2, 16.31], [5.74, 9.72, 16.69], [8.58, 6.94, 17.66], [8.58, 9.47, 18.11], [6.44, 10.64, 19.08], [9.3, 5.24, 19.55], [7.16, 6.42, 20.52], [7.15, 8.96, 20.94], [10.03, 6.16, 21.93], [10.0, 8.69, 22.35], [7.91, 9.87, 23.33], [6.43, -0.94, 12.89]], "top_of_the_easiest_route_A": [[2.23, -1.09, 0.0], [6.46, -0.9, 1.56], [6.46, -0.9, 24.23], [4.38, 2.89, 0.0], [8.61, 3.08, 1.56], [8.61, 3.08, 24.23], [6.52, 6.86, 0.0], [10.75, 7.05, 1.56], [10.75, 7.05, 24.23], [2.42, 1.41, 0.0], [4.62, 0.12, 0.0], [4.27, -2.28, 1.23], [1.44, 0.48, 1.99], [1.44, 0.48, 23.8], [4.27, -2.28, 24.56], [4.56, 5.38, 0.0], [6.77, 4.1, 0.0], [6.42, 1.69, 1.23], [3.59, 4.45, 1.99], [3.59, 4.45, 23.8], [6.42, 1.69, 24.56], [6.71, 9.36, 0.0], [8.92, 8.07, 0.0], [8.56, 5.66, 1.23], [5.74, 8.43, 1.99], [5.74, 8.43, 23.8], [8.56, 5.66, 24.56], [3.58, -0.65, 2.94], [0.74, -0.39, 4.33], [5.04, -0.12, 5.76], [2.18, 0.13, 7.14], [6.47, 0.39, 8.6], [3.62, 0.72, 9.98], [0.74, 0.92, 11.32], [5.01, 1.17, 12.9], [0.62, 0.9, 14.49], [3.58, 0.64, 15.86], [6.42, 0.37, 17.2], [2.13, 0.12, 18.64], [5.0, -0.13, 20.03], [0.71, -0.4, 21.46], [3.57, -0.66, 22.84], [5.73, 3.32, 2.94], [2.88, 3.58, 4.33], [7.18, 3.84, 5.75], [4.33, 4.11, 7.16], [8.62, 4.36, 8.56], [5.78, 4.63, 9.96], [2.96, 4.84, 11.54], [7.12, 5.06, 12.9], [2.84, 4.79, 14.36], [5.71, 4.61, 15.81], [8.57, 4.35, 17.24], [4.28, 4.1, 18.63], [7.15, 3.84, 20.04], [2.86, 3.58, 21.46], [5.72, 3.32, 22.84], [7.88, 7.3, 2.94], [5.03, 7.55, 4.34], [9.33, 7.82, 5.75], [6.47, 8.08, 7.15], [10.8, 8.31, 8.52], [7.88, 8.59, 9.95], [5.05, 8.83, 11.34], [9.17, 9.01, 12.95], [4.99, 8.83, 14.45], [7.85, 8.59, 15.85], [10.72, 8.34, 17.22], [6.43, 8.07, 18.64], [9.3, 7.82, 20.03], [5.01, 7.55, 21.46], [7.86, 7.29, 22.84], [3.62, 1.92, 2.46], [5.72, 0.74, 3.45], [5.75, -1.79, 3.86], [2.88, 1.02, 4.84], [2.9, -1.52, 5.28], [5.03, -2.69, 6.25], [2.18, 2.7, 6.7], [4.32, 1.52, 7.65], [4.29, -1.04, 8.24], [1.45, 1.81, 9.07], [1.61, -0.78, 9.53], [5.67, -0.53, 10.98], [2.9, 2.29, 11.72], [3.4, -0.6, 12.28], [0.86, -1.63, 11.7], [2.81, 2.16, 14.08], [5.63, -0.52, 14.69], [3.55, -1.91, 15.18], [1.46, -0.75, 16.27], [1.4, 1.78, 16.73], [4.28, -1.03, 17.68], [4.28, 1.52, 18.12], [2.14, 2.7, 19.08], [5.0, -2.71, 19.55], [2.86, -1.53, 20.52], [2.85, 1.01, 20.94], [5.73, -1.79, 21.93], [5.7, 0.74, 22.35], [3.61, 1.92, 23.33], [5.77, 5.9, 2.46], [7.86, 4.72, 3.44], [7.9, 2.18, 3.86], [5.02, 5.0, 4.85], [5.04, 2.45, 5.27], [7.18, 1.27, 6.24], [4.31, 6.68, 6.72], [6.47, 5.5, 7.66], [6.48, 2.96, 8.1], [3.57, 5.76, 9.12], [3.64, 3.26, 9.54], [5.75, 2.06, 10.47], [7.95, 3.5, 10.9], [5.09, 6.25, 11.69], [7.0, 2.57, 12.87], [4.82, 3.76, 12.99], [4.97, 6.23, 14.08], [7.86, 3.48, 14.9], [5.68, 2.03, 15.32], [3.58, 3.22, 16.25], [3.54, 5.75, 16.69], [6.43, 2.94, 17.69], [6.42, 5.49, 18.13], [4.28, 6.67, 19.08], [7.14, 1.26, 19.55], [5.01, 2.44, 20.52], [5.0, 4.99, 20.94], [7.88, 2.18, 21.93], [7.85, 4.71, 22.36], [5.76, 5.89, 23.33], [7.92, 9.87, 2.46], [10.01, 8.69, 3.44], [10.05, 6.16, 3.86], [7.17, 8.97, 4.84], [7.19, 6.42, 5.27], [9.34, 5.24, 6.23], [6.48, 10.65, 6.71], [8.63, 9.47, 7.68], [8.63, 6.93, 8.1], [5.76, 9.74, 9.07], [5.78, 7.2, 9.5], [7.91, 6.03, 10.46], [10.05, 7.63, 10.92], [9.06, 6.56, 12.85], [6.88, 7.83, 12.95], [7.18, 10.25, 14.11], [10.0, 7.47, 14.87], [7.84, 6.02, 15.31], [5.73, 7.19, 16.28], [5.71, 9.73, 16.73], [8.58, 6.92, 17.7], [8.57, 9.47, 18.12], [6.44, 10.65, 19.09], [9.3, 5.24, 19.56], [7.16, 6.42, 20.52], [7.15, 8.96, 20.95], [10.03, 6.16, 21.93], [10.0, 8.69, 22.36], [7.91, 9.87, 23.33], [3.7, -1.93, 10.51]]}, "run_times": ["search for forms and paths on the learned potential PET-MAD (161 atoms): 3,095 s on 16 vCPUs (AMD EPYC).", "force constants on the learned potential PET-MAD, from which DFT's optimiser starts, 17 runs (161 atoms): 37 to 357 s each on 8 vCPUs (AMD EPYC, Intel Xeon).", "r²SCAN relaxations of forms, paths and saddles in the DFT code, 17 runs (161 atoms): 22 to 265 s each on one H100.", "search for forms and paths on the learned potential PET-MAD, 12 runs (80 to 161 atoms): 2 to 1,640 s each on 8 vCPUs (AMD EPYC, Intel Xeon).", "r²SCAN single point, with a search for lower electronic states, in the DFT code, 22 runs (80 to 432 atoms): 19 to 68 s each on one H100.", "PBEsol stresses of the perfect crystal, for its lattice, in the DFT code (3 atoms): 20 s on 16 vCPUs (AMD EPYC).", "PBEsol single point, with a search for lower electronic states, in the DFT code, 7 runs (161 to 432 atoms): 17 to 43 s each on one H100.", "RPBE stresses of the perfect crystal, for its lattice, in the DFT code (3 atoms): 19 s on 16 vCPUs (AMD EPYC).", "RPBE single point, with a search for lower electronic states, in the DFT code, 7 runs (161 to 432 atoms): 18 to 45 s each on one H100.", "r²SCAN relaxations of forms, paths and saddles in the DFT code, 10 runs (80 atoms): 356 to 1,901 s each on 8 vCPUs (AMD EPYC 9755).", "PBEsol single point, with a search for lower electronic states, in the DFT code, 4 runs (80 to 81 atoms): 154 to 190 s each on 8 vCPUs (AMD EPYC, AMD EPYC 9755).", "RPBE single point, with a search for lower electronic states, in the DFT code, 4 runs (80 to 81 atoms): 97 to 304 s each on 8 vCPUs (AMD EPYC, AMD EPYC 9755).", "r²SCAN single point, with a search for lower electronic states, in the DFT code (81 atoms): 251 s on 8 vCPUs (AMD EPYC).", "r²SCAN relaxation (80 atoms): 253 s on 8 vCPUs (AMD EPYC 9755).", "rev-vdW-DF2 stresses of the perfect crystal, for its lattice, in the DFT code (3 atoms): 36 s on 16 vCPUs (Intel Xeon).", "rev-vdW-DF2 single point, with a search for lower electronic states, in the DFT code, 2 runs (80 to 81 atoms): 126 to 286 s each on 8 vCPUs (AMD EPYC, AMD EPYC 9755).", "r²SCAN relaxation (431 atoms): 46 s on one H100.", "rev-vdW-DF2 single point, with a search for lower electronic states, in the DFT code, 2 runs (431 to 432 atoms): 35 to 54 s each on one H100."]}